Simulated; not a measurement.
{"formula": "Cs4LiCa3Br12", "space_group": "Im-3m", "property": "band gap", "method": {"name": "HSE06, without phonons or spin–orbit coupling", "program": "dft", "known_error": "In our tests HSE06 and r²SCAN disagreed on which magnets are half-metals, as on Co₂MnSi and Co₂FeSi, and we have no test of one spin's gap against measurement."}, "notes": ["HSE06 exaggerates a metal's splitting of the spins, and can make a half-metal of one that really has no such gap, or no moments.", "The calculation keeps the crystal's symmetry, so it could miss a gap that needs orbitals or charges to order, or atoms to pair.", "The remaining notes are on the crystal's structure and ground state.", "Without a U, r²SCAN+rVV10 can turn an insulating oxide or halide with moments into a metal.", "r²SCAN+rVV10 can give a metal moments that are too large, or that the real one lacks, and can choose the wrong order."], "caution": "The crystal's structure or ground state is in some doubt; see the notes after the results.", "values": {"band_gap_eV": 0.0, "gap_of_one_spin_eV": 5.87, "sizes_of_the_largest_moments_within_atomic_spheres_μB": {"Br": 0.11}}, "structure": {"cell": {"a": 11.177}, "sites": [["Cs", "8c", 0.25, 0.25, 0.25], ["Li", "2a", 0, 0, 0], ["Ca", "6b", 0, 0.5, 0.5], ["Br", "12d", 0.25, 0, 0.5], ["Br", "12e", 0.2443, 0, 0]], "relaxed_in": "r²SCAN+rVV10", "starting_structure": "a calculated one from the Alexandria database"}, "ground_state": {"method": "r²SCAN+rVV10", "program": "dft", "energy_above_hull_meV_per_atom": 48, "band_gap_eV": 0.0, "magnetic_order": "ferromagnetic", "kind_of_order_is_decided_in_this_method": false}, "notes_on_the_results": {"notes": ["It is a half-metal in HSE06: the majority spin has a gap of 5.87 eV, with the Fermi level about 0.2 eV above the gap's lower edge.", "In r²SCAN+rVV10 it isn't a half-metal.", "The remaining notes are on the crystal's structure and ground state.", "The magnetic order is undecided, since the lowest states are too close to rank with confidence.", "The ground state's Fermi level lies less than 0.1 eV below a gap of about 5.2 eV, with 1 hole between them for every 20 atoms. A functional without exact exchange, or a high symmetry, can spread out a carrier that the real crystal traps."]}, "run_times": {"this_property": ["HSE06 single point with band energies (20 atoms, 3×3×3 k-mesh, bands at 4 k-points, spin-polarised): 2.3 min on 16 vCPUs (Intel Xeon)."]}}